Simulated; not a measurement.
{"series": "Wet etching of Si(SiH₃)₂(OH)–SiH₃, with 3 further water molecules", "what_changes": "the etchant", "about": "These values are gathered from the members' own records, and the series may have further members that aren't given here. A pair of members is compared in the methods that have both. The methods disagree on it if two put it in opposite orders, each by more than any stated margin, and it's otherwise too close to tell if one is within that margin. Signs are counted likewise. A percentage is null where the mean size is within the margin. Agreement between methods doesn't show that they're right.", "quantities": [{"quantity": "the free-energy barrier at 25 °C, in kJ/mol, as the largest rise from the separate reactants, their complex or an intermediate", "methods_and_checks": ["Each cluster is a free molecule, whose name gives the bond that breaks after a dash, or as atoms 1 and 2 of its SMILES, and one step's rate isn't a film's etch rate. The functionals' values are def2-TZVPD single points by PySCF 2.15.1, in SMD water unless another continuum is named, on B3LYP-D4's structures, which a learned potential proposed, and with B3LYP-D4's vibrations. Any CCSD(T) is Psi4 1.11's DLPNO, with MP2's correction to the basis limit and ωB97M-V's solvation. The separate reactants are the cluster alone, and the etchant with its waters, each at 1 mol/L but for water, which is pure. Every method's barrier is along the path whose top is the lowest found by ωB97M-V, though it may start from a minimum beside that path, and every method's highest free energy is on that same path, which needn't be the lowest by the other methods. These calculations missed their check against measurements. ωB97M-V's barriers are 13 kJ/mol (17%) off on average for molecules in water, and order 49 of 53 clearly different pairs rightly, but its differences are about as far off as the measured ones are large. Against films' etch rates it's 27 kJ/mol (30%) off for Si, Ge and their compounds, and 44 (54%) too low for metals' oxides. It orders only 24 of 35 clear pairs of films rightly, and wrongly makes nitride faster than silica in dilute HF, and Ge slower than Si in H₂O₂.", {"for": ["OH⁻", "H₃O⁺ (hydrolysis)", "water, helped by HF", "water, helped by F⁻", "water, helped by H₃PO₄", "water, helped by NH₃", "water, helped by ethylenediamine", "OH⁻ with N(CH₃)₄⁺"], "about": "Water's own path also runs in such a bath, so a barrier above water's doesn't mean that this etchant slows the step."}, {"for": ["H₃O⁺ (hydrolysis)"], "about": "H₃O⁺ has to stay beside the bond, and one of its own few waters attacks, so its barrier is probably higher than in a bath. "}, {"for": ["two HF", "HF with H₃O⁺", "F⁻ with NH₄⁺", "HF₂⁻ with NH₄⁺", "HF with HCl", "HF with acetic acid", "HCl", "OH⁻ with N(CH₃)₄⁺", "H₂O₂ with H₃O⁺, as an oxidant", "H₂O₂ with HF, as an oxidant", "H₂O₂ with F⁻, as an oxidant", "H₂O₂ with NH₃, as an oxidant", "H₂O₂ with HCl, as an oxidant", "peracetic acid with HF, as an oxidant", "H₂SO₅, as an oxidant"], "about": "The etchant's parts start together, and the cost of bringing them together from a dilute bath is left out."}, {"for": ["H₂O₂, as an oxidant", "HO₂⁻, as an oxidant", "peracetic acid, as an oxidant", "H₂O₂ with H₃O⁺, as an oxidant", "H₂O₂ with HF, as an oxidant", "H₂O₂ with F⁻, as an oxidant", "H₂O₂ with NH₃, as an oxidant", "H₂O₂ with HCl, as an oxidant", "peracetic acid with HF, as an oxidant", "H₂SO₅, as an oxidant"], "about": "In our oxidations by peroxides, ωB97M-V is on average 14 kJ/mol (about 12% of the barrier) above CCSD(T) at 100 highest saddles whose O–O is over 1.7 Å, by up to 49, but on average level with it at 292 shorter ones. So a barrier with a long O–O is probably too high, and its choice between two mechanisms with unlike O–O lengths is unreliable."}, {"for": ["H₂O₂, as an oxidant", "HO₂⁻, as an oxidant", "peracetic acid, as an oxidant", "H₂O₂ with H₃O⁺, as an oxidant", "H₂O₂ with HF, as an oxidant", "H₂O₂ with F⁻, as an oxidant", "H₂O₂ with NH₃, as an oxidant", "H₂O₂ with HCl, as an oxidant", "peracetic acid with HF, as an oxidant", "H₂SO₅, as an oxidant", "HOCl, as an oxidant", "ClO⁻, as an oxidant", "Cl₂, as an oxidant", "Br₂, as an oxidant"], "about": "The products' complex is the lowest oxidised form that was found, which may lie further steps beyond the last saddle."}, {"for": ["HOCl, as an oxidant", "ClO⁻, as an oxidant"], "about": "The search sought only the transfer of the oxidant's O, and not of its Cl, which may be much faster."}], "members": [{"member": "water", "note": "Associative.", "ωB97M-V": 105.1, "PBE0-D3(BJ)": 104.5, "r²SCAN-D4": 101.2, "LC-ωPBE-D3(BJ)": 119.3, "CCSD(T)": 119.2, "ωB97M-V in C-PCM": 115.5}, {"member": "OH⁻", "note": "Associative.", "ωB97M-V": 49.0, "PBE0-D3(BJ)": 56.6, "r²SCAN-D4": 54.0, "LC-ωPBE-D3(BJ)": 59.7, "CCSD(T)": 61.8, "ωB97M-V in C-PCM": 52.5}, {"member": "H₃O⁺ (hydrolysis)", "note": "Direct.", "PBE0-D3(BJ)": 159.8, "r²SCAN-D4": 158.2, "LC-ωPBE-D3(BJ)": 174.2, "CCSD(T)": 176.0, "ωB97M-V in C-PCM": 185.2}, {"member": "HF", "note": "Associative.", "ωB97M-V": 93.2, "PBE0-D3(BJ)": 97.1, "r²SCAN-D4": 93.0, "LC-ωPBE-D3(BJ)": 110.1, "CCSD(T)": 105.8, "ωB97M-V in C-PCM": 105.5}, {"member": "F⁻", "note": "Associative.", "ωB97M-V": 67.9, "PBE0-D3(BJ)": 77.1, "LC-ωPBE-D3(BJ)": 92.9, "CCSD(T)": 74.4}, {"member": "HF₂⁻", "note": "Associative. Its record lists a doubt.", "ωB97M-V": 84.1, "PBE0-D3(BJ)": 88.1, "r²SCAN-D4": 81.4, "LC-ωPBE-D3(BJ)": 107.4, "CCSD(T)": 97.8, "ωB97M-V in C-PCM": 77.3}, {"member": "two HF", "note": "Associative. Its zero leaves out the coming together of HF and HF from a dilute bath, whose free energy is +4 kJ/mol by ωB97M-V at 1 mol/L, from three waters round each.", "ωB97M-V": 104.3, "PBE0-D3(BJ)": 109.0, "r²SCAN-D4": 104.6, "LC-ωPBE-D3(BJ)": 122.0, "ωB97M-V in C-PCM": 118.0}, {"member": "H₂F₃⁻", "note": "Associative.", "ωB97M-V": 77.0, "PBE0-D3(BJ)": 83.3, "r²SCAN-D4": 75.9, "LC-ωPBE-D3(BJ)": 99.0, "ωB97M-V in C-PCM": 82.5}, {"member": "HF with H₃O⁺", "note": "Associative. Its zero leaves out the coming together of HF and H₃O⁺ from a dilute bath, whose free energy is +21 kJ/mol by ωB97M-V at 1 mol/L, from three waters round each. Its record lists a doubt.", "ωB97M-V": 119.1, "PBE0-D3(BJ)": 126.0, "r²SCAN-D4": 125.9, "LC-ωPBE-D3(BJ)": 141.4, "ωB97M-V in C-PCM": 142.6}, {"member": "F⁻ with NH₄⁺", "note": "Associative. Its zero leaves out the coming together of F⁻ and NH₄⁺ from a dilute bath, whose free energy is −6 kJ/mol by ωB97M-V at 1 mol/L, from three waters round each.", "ωB97M-V": 75.6, "PBE0-D3(BJ)": 79.3, "r²SCAN-D4": 80.3, "LC-ωPBE-D3(BJ)": 101.1, "ωB97M-V in C-PCM": 68.2}, {"member": "HF₂⁻ with NH₄⁺", "note": "Associative. Its zero leaves out the coming together of HF₂⁻ and NH₄⁺ from a dilute bath, whose free energy is +11 kJ/mol by ωB97M-V at 1 mol/L, from three waters round each.", "ωB97M-V": 87.5, "PBE0-D3(BJ)": 91.2, "LC-ωPBE-D3(BJ)": 105.4}, {"member": "HF with HCl", "note": "Associative. Its zero leaves out the coming together of Cl⁻, H₃O⁺ and HF from a dilute bath, whose free energy is +45 kJ/mol by ωB97M-V at 1 mol/L, from three waters round each.", "ωB97M-V": 117.0, "PBE0-D3(BJ)": 122.1, "r²SCAN-D4": 120.3, "LC-ωPBE-D3(BJ)": 135.9, "ωB97M-V in C-PCM": 129.5}, {"member": "HF with acetic acid", "note": "Associative. Its zero leaves out the coming together of C₂H₄O₂ and HF from a dilute bath, whose free energy is +5 kJ/mol by ωB97M-V at 1 mol/L, from three waters round each.", "ωB97M-V": 86.7, "PBE0-D3(BJ)": 92.5, "r²SCAN-D4": 87.6, "LC-ωPBE-D3(BJ)": 101.4, "ωB97M-V in C-PCM": 95.4}, {"member": "water, helped by HF", "note": "Associative.", "ωB97M-V": 125.6, "PBE0-D3(BJ)": 126.8, "r²SCAN-D4": 122.5, "LC-ωPBE-D3(BJ)": 140.8, "ωB97M-V in C-PCM": 140.1}, {"member": "water, helped by F⁻", "note": "Direct.", "ωB97M-V": 100.3, "PBE0-D3(BJ)": 103.4, "r²SCAN-D4": 100.4, "LC-ωPBE-D3(BJ)": 120.9, "ωB97M-V in C-PCM": 88.2}, {"member": "H₃PO₄", "note": "Direct.", "ωB97M-V": 121.2, "PBE0-D3(BJ)": 120.7, "r²SCAN-D4": 118.2, "LC-ωPBE-D3(BJ)": 135.1, "ωB97M-V in C-PCM": 127.6}, {"member": "water, helped by H₃PO₄", "note": "Direct. Its record lists a doubt.", "ωB97M-V": 124.7, "PBE0-D3(BJ)": 120.1, "r²SCAN-D4": 118.9, "LC-ωPBE-D3(BJ)": 135.8, "ωB97M-V in C-PCM": 129.4}, {"member": "HCl", "note": "Direct. Its zero leaves out the coming together of Cl⁻ and H₃O⁺ from a dilute bath, whose free energy is +22 kJ/mol by ωB97M-V at 1 mol/L, from three waters round each.", "ωB97M-V": 120.3, "PBE0-D3(BJ)": 122.1, "r²SCAN-D4": 128.2, "LC-ωPBE-D3(BJ)": 131.8, "CCSD(T)": 128.6, "ωB97M-V in C-PCM": 132.5}, {"member": "NH₃", "note": "Associative. Its record lists a doubt.", "ωB97M-V": 117.1, "PBE0-D3(BJ)": 117.1, "r²SCAN-D4": 118.1, "LC-ωPBE-D3(BJ)": 130.1, "CCSD(T)": 130.2, "ωB97M-V in C-PCM": 120.9}, {"member": "water, helped by NH₃", "note": "Direct.", "ωB97M-V": 65.8, "PBE0-D3(BJ)": 60.9, "r²SCAN-D4": 56.6, "LC-ωPBE-D3(BJ)": 68.7, "ωB97M-V in C-PCM": 64.9}, {"member": "water, helped by ethylenediamine", "note": "Associative.", "ωB97M-V": 44.7, "PBE0-D3(BJ)": 45.1, "r²SCAN-D4": 42.6, "LC-ωPBE-D3(BJ)": 47.1, "ωB97M-V in C-PCM": 49.0}, {"member": "OH⁻ with N(CH₃)₄⁺", "note": "Associative. Its zero leaves out the coming together of C₄H₁₂N⁺ and OH⁻ from a dilute bath, whose free energy is +6 kJ/mol by ωB97M-V at 1 mol/L, from three waters round each.", "ωB97M-V": 50.5, "PBE0-D3(BJ)": 55.8, "r²SCAN-D4": 54.2, "LC-ωPBE-D3(BJ)": 53.3, "ωB97M-V in C-PCM": 48.0}, {"member": "NH₂O⁻", "note": "Associative.", "ωB97M-V": 36.3, "PBE0-D3(BJ)": 52.8, "r²SCAN-D4": 52.1, "LC-ωPBE-D3(BJ)": 56.2, "ωB97M-V in C-PCM": 35.2}, {"member": "HO₂⁻, keeping its O–O bond", "note": "Associative.", "ωB97M-V": 45.3, "PBE0-D3(BJ)": 61.8, "r²SCAN-D4": 57.4, "LC-ωPBE-D3(BJ)": 69.6, "ωB97M-V in C-PCM": 39.2}, {"member": "H₂O₂, as an oxidant", "note": "Oxidation in several steps.", "ωB97M-V": 103.2, "PBE0-D3(BJ)": 89.8, "r²SCAN-D4": 67.1, "LC-ωPBE-D3(BJ)": 119.0, "CCSD(T)": 109.2, "ωB97M-V in C-PCM": 110.0}, {"member": "HO₂⁻, as an oxidant", "note": "Oxidation in several steps.", "ωB97M-V": 30.6, "PBE0-D3(BJ)": 41.8, "r²SCAN-D4": 37.4, "LC-ωPBE-D3(BJ)": 54.2, "CCSD(T)": 37.2, "ωB97M-V in C-PCM": 30.5}, {"member": "peracetic acid, as an oxidant", "note": "Oxidation in several steps.", "ωB97M-V": 87.3, "PBE0-D3(BJ)": 85.9, "LC-ωPBE-D3(BJ)": 104.7, "CCSD(T)": 98.8, "ωB97M-V in C-PCM": 94.8}, {"member": "H₂O₂ with H₃O⁺, as an oxidant", "note": "Oxidation in one step. Its zero leaves out the coming together of H₂O₂ and H₃O⁺ from a dilute bath, whose free energy is +17 kJ/mol by ωB97M-V at 1 mol/L, from three waters round each.", "ωB97M-V": 125.3, "PBE0-D3(BJ)": 108.3, "r²SCAN-D4": 71.1, "LC-ωPBE-D3(BJ)": 148.2, "ωB97M-V in C-PCM": 120.2}, {"member": "H₂O₂ with HF, as an oxidant", "note": "Oxidation in one step. Its zero leaves out the coming together of HF and H₂O₂ from a dilute bath, whose free energy is +10 kJ/mol by ωB97M-V at 1 mol/L, from three waters round each.", "ωB97M-V": 103.5, "r²SCAN-D4": 61.5, "LC-ωPBE-D3(BJ)": 122.5, "ωB97M-V in C-PCM": 109.5}, {"member": "H₂O₂ with F⁻, as an oxidant", "note": "Oxidation in several steps. Its zero leaves out the coming together of F⁻ and H₂O₂ from a dilute bath, whose free energy is −6 kJ/mol by ωB97M-V at 1 mol/L, from three waters round each.", "ωB97M-V": 94.9, "PBE0-D3(BJ)": 85.7, "r²SCAN-D4": 63.8, "LC-ωPBE-D3(BJ)": 118.4, "ωB97M-V in C-PCM": 79.4}, {"member": "H₂O₂ with NH₃, as an oxidant", "note": "Oxidation in several steps. Its zero leaves out the coming together of NH₃ and H₂O₂ from a dilute bath, whose free energy is +3 kJ/mol by ωB97M-V at 1 mol/L, from three waters round each.", "ωB97M-V": 52.2, "PBE0-D3(BJ)": 56.9, "r²SCAN-D4": 45.2, "LC-ωPBE-D3(BJ)": 71.3, "ωB97M-V in C-PCM": 57.9}, {"member": "H₂O₂ with HCl, as an oxidant", "note": "Oxidation in several steps. Its zero leaves out the coming together of Cl⁻, H₃O⁺ and H₂O₂ from a dilute bath, whose free energy is +42 kJ/mol by ωB97M-V at 1 mol/L, from three waters round each.", "ωB97M-V": 115.7, "PBE0-D3(BJ)": 102.9, "LC-ωPBE-D3(BJ)": 135.4, "ωB97M-V in C-PCM": 128.3}, {"member": "peracetic acid with HF, as an oxidant", "note": "Oxidation in several steps. Its zero leaves out the coming together of C₂H₄O₃ and HF from a dilute bath, whose free energy is +7 kJ/mol by ωB97M-V at 1 mol/L, from three waters round each.", "ωB97M-V": 87.9, "PBE0-D3(BJ)": 84.1, "LC-ωPBE-D3(BJ)": 102.0, "ωB97M-V in C-PCM": 101.6}, {"member": "H₂SO₅, as an oxidant", "note": "Oxidation in several steps. Its zero leaves out the coming together of HSO₅⁻ and H₃O⁺ from a dilute bath, whose free energy is +20 kJ/mol by ωB97M-V at 1 mol/L, from three waters round each.", "ωB97M-V": 92.2, "PBE0-D3(BJ)": 85.3, "LC-ωPBE-D3(BJ)": 105.8, "ωB97M-V in C-PCM": 99.2}, {"member": "HOCl, as an oxidant", "note": "Oxidation in one step.", "PBE0-D3(BJ)": 66.7, "r²SCAN-D4": 52.7, "LC-ωPBE-D3(BJ)": 83.5, "ωB97M-V in C-PCM": 82.8}, {"member": "ClO⁻, as an oxidant", "note": "Oxidation in several steps.", "ωB97M-V": 44.6, "PBE0-D3(BJ)": 40.5, "r²SCAN-D4": 35.6, "LC-ωPBE-D3(BJ)": 65.6, "ωB97M-V in C-PCM": 39.4}, {"member": "Cl₂, as an oxidant", "note": "Oxidation in one step.", "ωB97M-V": 73.1, "PBE0-D3(BJ)": 49.6, "r²SCAN-D4": 39.2, "LC-ωPBE-D3(BJ)": 84.3, "ωB97M-V in C-PCM": 77.3}, {"member": "Br₂, as an oxidant", "note": "Oxidation in one step. Its record lists a doubt.", "ωB97M-V": 79.9, "PBE0-D3(BJ)": 51.5, "r²SCAN-D4": 40.7, "LC-ωPBE-D3(BJ)": 89.4, "ωB97M-V in C-PCM": 79.4}]}, {"quantity": "the path's highest free energy above the separate reactants at 25 °C, in kJ/mol", "methods_and_checks": ["Each cluster is a free molecule, whose name gives the bond that breaks after a dash, or as atoms 1 and 2 of its SMILES, and one step's rate isn't a film's etch rate. The functionals' values are def2-TZVPD single points by PySCF 2.15.1, in SMD water unless another continuum is named, on B3LYP-D4's structures, which a learned potential proposed, and with B3LYP-D4's vibrations. Any CCSD(T) is Psi4 1.11's DLPNO, with MP2's correction to the basis limit and ωB97M-V's solvation. The separate reactants are the cluster alone, and the etchant with its waters, each at 1 mol/L but for water, which is pure. Every method's barrier is along the path whose top is the lowest found by ωB97M-V, though it may start from a minimum beside that path, and every method's highest free energy is on that same path, which needn't be the lowest by the other methods. These calculations missed their check against measurements. ωB97M-V's barriers are 13 kJ/mol (17%) off on average for molecules in water, and order 49 of 53 clearly different pairs rightly, but its differences are about as far off as the measured ones are large. Against films' etch rates it's 27 kJ/mol (30%) off for Si, Ge and their compounds, and 44 (54%) too low for metals' oxides. It orders only 24 of 35 clear pairs of films rightly, and wrongly makes nitride faster than silica in dilute HF, and Ge slower than Si in H₂O₂.", {"for": ["OH⁻", "H₃O⁺ (hydrolysis)", "water, helped by HF", "water, helped by F⁻", "water, helped by H₃PO₄", "water, helped by NH₃", "water, helped by ethylenediamine", "OH⁻ with N(CH₃)₄⁺"], "about": "Water's own path also runs in such a bath, so a barrier above water's doesn't mean that this etchant slows the step."}, {"for": ["H₃O⁺ (hydrolysis)"], "about": "H₃O⁺ has to stay beside the bond, and one of its own few waters attacks, so its barrier is probably higher than in a bath. "}, {"for": ["two HF", "HF with H₃O⁺", "F⁻ with NH₄⁺", "HF₂⁻ with NH₄⁺", "HF with HCl", "HF with acetic acid", "HCl", "OH⁻ with N(CH₃)₄⁺", "H₂O₂ with H₃O⁺, as an oxidant", "H₂O₂ with HF, as an oxidant", "H₂O₂ with F⁻, as an oxidant", "H₂O₂ with NH₃, as an oxidant", "H₂O₂ with HCl, as an oxidant", "peracetic acid with HF, as an oxidant", "H₂SO₅, as an oxidant"], "about": "The etchant's parts start together, and the cost of bringing them together from a dilute bath is left out."}, {"for": ["H₂O₂, as an oxidant", "HO₂⁻, as an oxidant", "peracetic acid, as an oxidant", "H₂O₂ with H₃O⁺, as an oxidant", "H₂O₂ with HF, as an oxidant", "H₂O₂ with F⁻, as an oxidant", "H₂O₂ with NH₃, as an oxidant", "H₂O₂ with HCl, as an oxidant", "peracetic acid with HF, as an oxidant", "H₂SO₅, as an oxidant"], "about": "In our oxidations by peroxides, ωB97M-V is on average 14 kJ/mol (about 12% of the barrier) above CCSD(T) at 100 highest saddles whose O–O is over 1.7 Å, by up to 49, but on average level with it at 292 shorter ones. So a barrier with a long O–O is probably too high, and its choice between two mechanisms with unlike O–O lengths is unreliable."}, {"for": ["H₂O₂, as an oxidant", "HO₂⁻, as an oxidant", "peracetic acid, as an oxidant", "H₂O₂ with H₃O⁺, as an oxidant", "H₂O₂ with HF, as an oxidant", "H₂O₂ with F⁻, as an oxidant", "H₂O₂ with NH₃, as an oxidant", "H₂O₂ with HCl, as an oxidant", "peracetic acid with HF, as an oxidant", "H₂SO₅, as an oxidant", "HOCl, as an oxidant", "ClO⁻, as an oxidant", "Cl₂, as an oxidant", "Br₂, as an oxidant"], "about": "The products' complex is the lowest oxidised form that was found, which may lie further steps beyond the last saddle."}, {"for": ["HOCl, as an oxidant", "ClO⁻, as an oxidant"], "about": "The search sought only the transfer of the oxidant's O, and not of its Cl, which may be much faster."}], "members": [{"member": "water", "ωB97M-V": 105.1, "PBE0-D3(BJ)": 104.5, "r²SCAN-D4": 101.2, "LC-ωPBE-D3(BJ)": 119.3, "CCSD(T)": 119.2, "ωB97M-V in C-PCM": 115.5}, {"member": "OH⁻", "ωB97M-V": 33.7, "PBE0-D3(BJ)": 39.4, "r²SCAN-D4": 33.0, "LC-ωPBE-D3(BJ)": 48.6, "CCSD(T)": 42.9, "ωB97M-V in C-PCM": 32.9}, {"member": "H₃O⁺ (hydrolysis)", "PBE0-D3(BJ)": 159.8, "r²SCAN-D4": 158.2, "LC-ωPBE-D3(BJ)": 174.2, "CCSD(T)": 176.0, "ωB97M-V in C-PCM": 185.2}, {"member": "HF", "ωB97M-V": 93.2, "PBE0-D3(BJ)": 97.1, "r²SCAN-D4": 93.0, "LC-ωPBE-D3(BJ)": 110.1, "CCSD(T)": 105.8, "ωB97M-V in C-PCM": 105.5}, {"member": "F⁻", "ωB97M-V": 67.9, "PBE0-D3(BJ)": 77.1, "LC-ωPBE-D3(BJ)": 92.9, "CCSD(T)": 74.4}, {"member": "HF₂⁻", "ωB97M-V": 84.1, "PBE0-D3(BJ)": 88.1, "r²SCAN-D4": 81.4, "LC-ωPBE-D3(BJ)": 107.4, "CCSD(T)": 97.8, "ωB97M-V in C-PCM": 77.3}, {"member": "two HF", "ωB97M-V": 104.3, "PBE0-D3(BJ)": 109.0, "r²SCAN-D4": 104.6, "LC-ωPBE-D3(BJ)": 122.0, "ωB97M-V in C-PCM": 118.0}, {"member": "H₂F₃⁻", "ωB97M-V": 77.0, "PBE0-D3(BJ)": 83.3, "r²SCAN-D4": 75.9, "LC-ωPBE-D3(BJ)": 99.0, "ωB97M-V in C-PCM": 82.5}, {"member": "HF with H₃O⁺", "ωB97M-V": 119.1, "PBE0-D3(BJ)": 126.0, "r²SCAN-D4": 125.9, "LC-ωPBE-D3(BJ)": 141.4, "ωB97M-V in C-PCM": 142.6}, {"member": "F⁻ with NH₄⁺", "ωB97M-V": 75.6, "PBE0-D3(BJ)": 79.3, "r²SCAN-D4": 80.3, "LC-ωPBE-D3(BJ)": 101.1, "ωB97M-V in C-PCM": 68.2}, {"member": "HF₂⁻ with NH₄⁺", "ωB97M-V": 87.5, "PBE0-D3(BJ)": 91.2, "LC-ωPBE-D3(BJ)": 105.4}, {"member": "HF with HCl", "ωB97M-V": 117.0, "PBE0-D3(BJ)": 122.1, "r²SCAN-D4": 120.3, "LC-ωPBE-D3(BJ)": 135.9, "ωB97M-V in C-PCM": 129.5}, {"member": "HF with acetic acid", "ωB97M-V": 86.7, "PBE0-D3(BJ)": 92.5, "r²SCAN-D4": 87.6, "LC-ωPBE-D3(BJ)": 101.4, "ωB97M-V in C-PCM": 95.4}, {"member": "water, helped by HF", "ωB97M-V": 125.6, "PBE0-D3(BJ)": 126.8, "r²SCAN-D4": 122.5, "LC-ωPBE-D3(BJ)": 140.8, "ωB97M-V in C-PCM": 140.1}, {"member": "water, helped by F⁻", "ωB97M-V": 100.3, "PBE0-D3(BJ)": 103.4, "r²SCAN-D4": 100.4, "LC-ωPBE-D3(BJ)": 120.9, "ωB97M-V in C-PCM": 88.2}, {"member": "H₃PO₄", "ωB97M-V": 121.2, "PBE0-D3(BJ)": 120.7, "r²SCAN-D4": 118.2, "LC-ωPBE-D3(BJ)": 135.1, "ωB97M-V in C-PCM": 127.6}, {"member": "water, helped by H₃PO₄", "ωB97M-V": 124.7, "PBE0-D3(BJ)": 120.1, "r²SCAN-D4": 118.9, "LC-ωPBE-D3(BJ)": 135.8, "ωB97M-V in C-PCM": 129.4}, {"member": "HCl", "ωB97M-V": 120.3, "PBE0-D3(BJ)": 122.1, "r²SCAN-D4": 128.2, "LC-ωPBE-D3(BJ)": 131.8, "CCSD(T)": 128.6, "ωB97M-V in C-PCM": 132.5}, {"member": "NH₃", "ωB97M-V": 117.1, "PBE0-D3(BJ)": 117.1, "r²SCAN-D4": 118.1, "LC-ωPBE-D3(BJ)": 130.1, "CCSD(T)": 130.2, "ωB97M-V in C-PCM": 120.9}, {"member": "water, helped by NH₃", "ωB97M-V": 65.8, "PBE0-D3(BJ)": 60.9, "r²SCAN-D4": 56.6, "LC-ωPBE-D3(BJ)": 68.7, "ωB97M-V in C-PCM": 64.9}, {"member": "water, helped by ethylenediamine", "ωB97M-V": 44.7, "PBE0-D3(BJ)": 40.1, "r²SCAN-D4": 36.4, "LC-ωPBE-D3(BJ)": 47.1, "ωB97M-V in C-PCM": 49.0}, {"member": "OH⁻ with N(CH₃)₄⁺", "ωB97M-V": 28.7, "PBE0-D3(BJ)": 33.6, "r²SCAN-D4": 28.5, "LC-ωPBE-D3(BJ)": 36.2, "ωB97M-V in C-PCM": 20.4}, {"member": "NH₂O⁻", "ωB97M-V": 21.3, "PBE0-D3(BJ)": 34.4, "r²SCAN-D4": 33.4, "LC-ωPBE-D3(BJ)": 43.2, "ωB97M-V in C-PCM": 17.4}, {"member": "HO₂⁻, keeping its O–O bond", "ωB97M-V": 44.0, "PBE0-D3(BJ)": 55.3, "r²SCAN-D4": 48.2, "LC-ωPBE-D3(BJ)": 69.6, "ωB97M-V in C-PCM": 32.7}, {"member": "H₂O₂, as an oxidant", "ωB97M-V": 103.2, "PBE0-D3(BJ)": 89.8, "r²SCAN-D4": 67.1, "LC-ωPBE-D3(BJ)": 119.0, "CCSD(T)": 109.2, "ωB97M-V in C-PCM": 110.0}, {"member": "HO₂⁻, as an oxidant", "ωB97M-V": 29.7, "PBE0-D3(BJ)": 35.8, "r²SCAN-D4": 28.7, "LC-ωPBE-D3(BJ)": 54.2, "CCSD(T)": 35.8, "ωB97M-V in C-PCM": 24.6}, {"member": "peracetic acid, as an oxidant", "ωB97M-V": 87.3, "PBE0-D3(BJ)": 85.9, "LC-ωPBE-D3(BJ)": 104.7, "CCSD(T)": 98.8, "ωB97M-V in C-PCM": 94.8}, {"member": "H₂O₂ with H₃O⁺, as an oxidant", "ωB97M-V": 125.3, "PBE0-D3(BJ)": 108.3, "r²SCAN-D4": 71.1, "LC-ωPBE-D3(BJ)": 148.2, "ωB97M-V in C-PCM": 120.2}, {"member": "H₂O₂ with HF, as an oxidant", "ωB97M-V": 103.5, "r²SCAN-D4": 61.5, "LC-ωPBE-D3(BJ)": 122.5, "ωB97M-V in C-PCM": 109.5}, {"member": "H₂O₂ with F⁻, as an oxidant", "ωB97M-V": 94.9, "PBE0-D3(BJ)": 85.7, "r²SCAN-D4": 63.8, "LC-ωPBE-D3(BJ)": 118.4, "ωB97M-V in C-PCM": 79.4}, {"member": "H₂O₂ with NH₃, as an oxidant", "ωB97M-V": 52.2, "PBE0-D3(BJ)": 56.9, "r²SCAN-D4": 45.2, "LC-ωPBE-D3(BJ)": 71.3, "ωB97M-V in C-PCM": 57.9}, {"member": "H₂O₂ with HCl, as an oxidant", "ωB97M-V": 115.7, "PBE0-D3(BJ)": 102.9, "LC-ωPBE-D3(BJ)": 135.4, "ωB97M-V in C-PCM": 128.3}, {"member": "peracetic acid with HF, as an oxidant", "ωB97M-V": 87.9, "PBE0-D3(BJ)": 84.1, "LC-ωPBE-D3(BJ)": 102.0, "ωB97M-V in C-PCM": 101.6}, {"member": "H₂SO₅, as an oxidant", "ωB97M-V": 92.2, "PBE0-D3(BJ)": 85.3, "LC-ωPBE-D3(BJ)": 105.8, "ωB97M-V in C-PCM": 99.2}, {"member": "HOCl, as an oxidant", "PBE0-D3(BJ)": 66.7, "r²SCAN-D4": 52.7, "LC-ωPBE-D3(BJ)": 83.5, "ωB97M-V in C-PCM": 82.8}, {"member": "ClO⁻, as an oxidant", "ωB97M-V": 44.6, "PBE0-D3(BJ)": 40.5, "r²SCAN-D4": 35.6, "LC-ωPBE-D3(BJ)": 65.6, "ωB97M-V in C-PCM": 39.4}, {"member": "Cl₂, as an oxidant", "ωB97M-V": 73.1, "PBE0-D3(BJ)": 49.6, "r²SCAN-D4": 39.2, "LC-ωPBE-D3(BJ)": 84.3, "ωB97M-V in C-PCM": 77.3}, {"member": "Br₂, as an oxidant", "ωB97M-V": 79.9, "PBE0-D3(BJ)": 51.5, "r²SCAN-D4": 40.7, "LC-ωPBE-D3(BJ)": 89.4, "ωB97M-V in C-PCM": 79.4}]}, {"quantity": "the free energy of the whole reaction with the neutral reagent, between separate molecules with no explicit water at 25 °C, in kJ/mol", "methods_and_checks": ["Each cluster is a free molecule, whose name gives the bond that breaks after a dash, or as atoms 1 and 2 of its SMILES, and one step's rate isn't a film's etch rate. The functionals' values are def2-TZVPD single points by PySCF 2.15.1, in SMD water unless another continuum is named, on B3LYP-D4's structures, which a learned potential proposed, and with B3LYP-D4's vibrations. Any CCSD(T) is Psi4 1.11's DLPNO, with MP2's correction to the basis limit and ωB97M-V's solvation. The separate reactants are the cluster alone, and the etchant with its waters, each at 1 mol/L but for water, which is pure.", "Against eight measured equilibria, ωB97M-V's net reactions are 28 kJ/mol (109%) too favourable for the four in which HF replaces a borate's OH, and 6 (47%) off on average for the rest.", {"for": ["HF"], "about": "Against the NBS tables (Wagman et al., J. Phys. Chem. Ref. Data 11, Suppl. 2, 1982), ωB97M-V in SMD hydrates a lone HF 14 kJ/mol (43%) too weakly, and a water 4 kJ/mol (16%) too strongly, which by itself makes the side with HF too high."}], "members": [{"member": "water", "ωB97M-V": -99.7, "PBE0-D3(BJ)": -76.8, "LC-ωPBE-D3(BJ)": -84.8, "CCSD(T)": -93.1, "ωB97M-V in C-PCM": -104.0}, {"member": "HF", "ωB97M-V": -133.3, "PBE0-D3(BJ)": -108.3, "r²SCAN-D4": -126.1, "LC-ωPBE-D3(BJ)": -116.9, "CCSD(T)": -126.3, "ωB97M-V in C-PCM": -134.7}, {"member": "H₃PO₄", "ωB97M-V": -96.2, "PBE0-D3(BJ)": -74.3, "r²SCAN-D4": -85.7, "LC-ωPBE-D3(BJ)": -85.4, "CCSD(T)": -91.7, "ωB97M-V in C-PCM": -98.6}, {"member": "HCl", "ωB97M-V": -106.4, "PBE0-D3(BJ)": -89.3, "r²SCAN-D4": -97.9, "LC-ωPBE-D3(BJ)": -92.4, "CCSD(T)": -100.8, "ωB97M-V in C-PCM": -104.5}, {"member": "NH₃", "ωB97M-V": -60.9, "PBE0-D3(BJ)": -41.1, "r²SCAN-D4": -50.0, "LC-ωPBE-D3(BJ)": -49.7, "CCSD(T)": -54.9, "ωB97M-V in C-PCM": -59.6}, {"member": "H₂O₂, as an oxidant", "ωB97M-V": -517.2, "PBE0-D3(BJ)": -489.3, "r²SCAN-D4": -503.6, "LC-ωPBE-D3(BJ)": -505.8, "CCSD(T)": -525.8, "ωB97M-V in C-PCM": -519.5}, {"member": "peracetic acid, as an oxidant", "ωB97M-V": -520.6, "PBE0-D3(BJ)": -490.3, "r²SCAN-D4": -497.4, "LC-ωPBE-D3(BJ)": -510.2, "CCSD(T)": -526.4, "ωB97M-V in C-PCM": -520.9}, {"member": "H₂SO₅, as an oxidant", "ωB97M-V": -539.4, "PBE0-D3(BJ)": -511.4, "r²SCAN-D4": -518.2, "LC-ωPBE-D3(BJ)": -531.5, "CCSD(T)": -545.6, "ωB97M-V in C-PCM": -540.7}, {"member": "HOCl, as an oxidant", "ωB97M-V": -432.4, "PBE0-D3(BJ)": -405.8, "r²SCAN-D4": -421.9, "LC-ωPBE-D3(BJ)": -425.1, "CCSD(T)": -435.2, "ωB97M-V in C-PCM": -437.5}, {"member": "Cl₂, as an oxidant", "ωB97M-V": -377.8, "PBE0-D3(BJ)": -359.5, "r²SCAN-D4": -370.9, "LC-ωPBE-D3(BJ)": -372.2, "CCSD(T)": -374.9, "ωB97M-V in C-PCM": -375.5}, {"member": "Br₂, as an oxidant", "ωB97M-V": -294.9, "PBE0-D3(BJ)": -279.0, "r²SCAN-D4": -287.0, "LC-ωPBE-D3(BJ)": -290.4, "CCSD(T)": -289.1, "ωB97M-V in C-PCM": -292.7}]}]}